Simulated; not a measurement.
{"formula": "Ni3Nb(PO4)4", "space_group": "Pm", "property": "Bader charges", "method": {"name": "r²SCAN+U (U = 2.4 eV on Ni), with Bader's analysis of the density", "program": "our DFT code", "known_error": "In our tests on over 100 crystals, our DFT code's and VASP's mean charges of an element differed by 0.01 e in the median, and by about 0.3 e at most, in perchlorates, where our DFT code's match a calculation with all the electrons."}, "notes": ["Sites are numbered by element in the order of the structure's list, and are given only where an element's atoms differ by 0.05 e or more.", "A Bader charge is not an oxidation state: in a salt it's usually smaller, and in an alloy it also counts how the atoms share the space.", "Our own script averages the atoms' charges, and gives any maximum of the density on a bond between two like atoms of a non-metal or metalloid to those atoms.", "Electrons between the atoms, as in an electride, count as an atom's unless the density has a maximum there.", "The remaining notes are on the crystal's structure and ground state.", "r²SCAN+U can choose the wrong magnetic order, or give one to a crystal that really has none."], "caution": "The crystal's structure or ground state is in some doubt; see the notes after the results.", "structure": {"cell": {"a": 4.826, "b": 5.787, "c": 9.839, "beta": 91.24}, "sites": [["Ni", "1a", 0, 0, 0], ["Ni", "1a", 0.3898, 0, 0.4896], ["Ni", "1b", 0.5045, 0.5, 0.0378], ["Nb", "1b", 0.9012, 0.5, 0.5445], ["P", "1a", 0.563, 0, 0.1739], ["P", "1a", 0.8659, 0, 0.6822], ["P", "1b", 0.0481, 0.5, 0.8724], ["P", "1b", 0.3146, 0.5, 0.3519], ["O", "1a", 0.1698, 0, 0.6545], ["O", "1a", 0.2474, 0, 0.1562], ["O", "1a", 0.6142, 0, 0.3279], ["O", "1a", 0.7816, 0, 0.8265], ["O", "1b", 0.1034, 0.5, 0.7107], ["O", "1b", 0.2713, 0.5, 0.2043], ["O", "1b", 0.6199, 0.5, 0.3999], ["O", "1b", 0.7397, 0.5, 0.8774], ["O", "2c", 0.1668, 0.2985, 0.4315], ["O", "2c", 0.2029, 0.2915, 0.9346], ["O", "2c", 0.708, 0.2075, 0.1041], ["O", "2c", 0.7186, 0.2085, 0.6002]], "relaxed_in": "r²SCAN+U (U = 2.4 eV on Ni)", "starting_structure": "a calculated one from the Alexandria database"}, "values": {"mean_charges_e": {"Ni": 1.48, "Nb": 2.92, "P": 3.86, "O": -1.42}, "charges_of_unlike_sites_e": {"Ni1": 1.51, "Ni2": 1.45, "Ni3": 1.48, "O1": -1.51, "O2": -1.36, "O3": -1.43, "O4": -1.46, "O5": -1.33, "O6": -1.49, "O7": -1.42, "O8": -1.48, "O9": -1.43, "O10": -1.41, "O11": -1.42, "O12": -1.4}, "mean_basin_volumes_Å3": {"Ni": 8.9, "Nb": 9.3, "P": 2.8, "O": 14.2}}, "ground_state": {"method": "r²SCAN+U", "program": "our DFT code", "energy_above_hull_meV_per_atom": 102, "magnetic_order": "ferromagnetic", "kind_of_order_is_decided_in_this_method": false}, "notes_on_the_results": {"notes": ["The remaining notes are on the crystal's structure and ground state.", "The magnetic order is undecided, since the lowest states are too close to rank with confidence.", "The ground state's Fermi level lies about 0.3 eV below a gap of about 1.8 eV, with 1 hole between them for every 24 atoms. A functional without exact exchange, or a high symmetry, can spread out a carrier that the real crystal traps.", "The crystal comes out as a metal with its U, which suits insulators: a U favours moments, and an order of charges or orbitals that would open a gap can be missed."]}, "run_times": {"this_property": ["Our DFT code, r²SCAN+U single point with Bader charges (24 atoms, 384 k-points, spin-polarised): 3.1 min on 16 vCPUs (AMD EPYC)."]}}